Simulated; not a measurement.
{"formula": "TlInS2", "space_group": "R-3m", "property": "dielectric response", "method": {"name": "r²SCAN perturbation theory, at 0 K", "program": "dft", "known_error": "In our tests against measurements, in r²SCAN, electronic permittivities of main-group and closed-shell compounds were typically 4% too high (65 crystals), and static ones over 40 were from 6 to 130% too high, the largest worst (8, mostly measured at room temperature)."}, "notes": ["In our tests on crystals that have gaps under 1.5 eV and no Pb or Bi, the electronic permittivity was up to 40% off.", "The indices and the reflectance, at normal incidence, hold well below the gap and above the vibrations, and the polarisability is by Clausius and Mossotti's relation. A single permittivity is a mean over directions, and the single index and the reflectance follow from the mean electronic permittivity. The principal indices are listed lowest first, and the birefringence is their spread.", "Tensors have x along a and y in the plane of a and b, and a Born tensor is that of the atom at its site's listed position, with a row for each direction of the field.", "The listed frequencies are harmonic, at Γ and transverse, with each degenerate set given once. Stability away from Γ wasn't calculated.", "The values leave out spin–orbit coupling.", "The remaining notes are on the crystal's structure and ground state.", "The measured crystal that matches it was made under high pressure, and may be only metastable at normal pressure."], "caution": "The crystal's structure or ground state is in some doubt; see the notes after the results.", "structure": {"cell": {"a": 3.871, "c": 22.428}, "sites": [["Tl", "3a", 0, 0, 0], ["In", "3b", 0, 0, 0.5], ["S", "6c", 0, 0, 0.2307]], "relaxed_in": "r²SCAN", "starting_structure": "a measured one from the Crystallography Open Database"}, "values": {"static_permittivity": 40.3, "electronic_permittivity": 8.76, "ionic_permittivity": 31.5, "refractive_index": 2.96, "principal_refractive_indices": [2.828, 2.828, 3.205], "birefringence": 0.378, "reflectance_below_the_gap": 0.245, "electronic_polarisability_Å3_per_formula_unit": 16.7, "static_permittivity_tensor": [[26.1, 0, 0], [0, 26.1, 0], [0, 0, 68.6]], "electronic_permittivity_tensor": [[8.0, 0, 0], [0, 8.0, 0], [0, 0, 10.3]], "born_charges_e": [{"site": "Tl", "mean": 2.25, "tensor": [[1.69, 0, 0], [0, 1.69, 0], [0, 0, 3.39]]}, {"site": "In", "mean": 4.03, "tensor": [[4.3, 0, 0], [0, 4.3, 0], [0, 0, 3.51]]}, {"site": "S", "mean": -3.14, "tensor": [[-2.99, 0, 0], [0, -2.99, 0], [0, 0, -3.45]]}], "infrared_active_frequencies_cm-1": [43, 55, 170, 210], "permittivity_that_each_adds": [3.75, 17.1, 8.31, 2.31], "other_optical_frequencies_cm-1": [173, 279], "highest_polar_longitudinal_frequency_cm-1": 285}, "measured": ["Measured on TlInS2 (C2/c): electronic permittivity 6.55 (in the basal plane, 300 K, Wemple-DiDomenico fit to the visible and near-infrared index).", "Measured on TlInS2 (C2/c): refractive index 2.56 (in the basal plane, 300 K, Wemple-DiDomenico fit to the index from reflection and transmission).", "Measured on TlInS2 (C2/c): refractive index 2.7 (at 700 nm, in the basal plane, 300 K, reflection and transmission).", "Measured on TlInS2 (C2/c): refractive index 2.58 (at 1100 nm, in the basal plane, 300 K, reflection and transmission).", "Measured on TlInS2 (C2/c): static permittivity 16 (single crystal, along c, approximate, weakly dependent on temperature and frequency)."], "ground_state": {"method": "r²SCAN", "program": "dft", "energy_above_hull_meV_per_atom": 0, "magnetic_order": "none"}, "notes_on_the_results": {"notes": ["Of the 31.5 that the ions add to the mean permittivity, 17.1 comes from the vibration at 55 cm⁻¹ (kinetic energy 44% Tl, 38% S and 18% In), 8.31 from that at 170 cm⁻¹ (67% S and 33% In) and 3.75 from that at 43 cm⁻¹ (47% Tl, 37% In and 17% S). The polar vibrations' mean frequency, weighted by what each adds and taken over inverse squares, is 62 cm⁻¹.", "The lowest optical vibration's kinetic energy is 47% Tl, 37% In and 17% S, and the highest one's 100% S.", "The structure's symmetry forbids piezoelectricity.", "The remaining notes are on the crystal's structure and ground state.", "Without spin–orbit coupling, a narrow gap in r²SCAN of a compound of Sb, Te, Hg or Tl can be too wide as well as too narrow."]}, "run_times": {"this_property": ["r²SCAN DFPT Γ-point phonons, permittivity and Born charges with their ground state (4 atoms, 196 k-points, 784-point k-mesh for the density and further k-points of its own for the field's response): 44 s on 4 vCPUs (Intel Xeon 6975P-C).", "r²SCAN DFPT Γ-point phonons with their ground state (4 atoms, 722 k-points): 30 s on 4 vCPUs (Intel Xeon 6975P-C).", "Together these used 4.9 vCPU-minutes."]}}